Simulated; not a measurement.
{"formula": "Y5ZrBi6", "space_group": "C2/m", "property": "orbital make-up of the electronic states", "method": {"name": "r²SCAN+rVV10, with Löwdin's projections of the states", "program": "our DFT code", "known_error": "In our tests on 61 crystals, our DFT code and VASP agreed within 0.05 eV on a centre and 1 point on a share nine times in ten, but another choice of orbitals often changes a share by 10 to 60% of itself, and typically moves a centre by 0.1 eV, or by 0.3 for an early metal's d and 0.7 for a metal's p."}, "notes": ["Our DFT code projects the states on free atoms' orbitals, made orthogonal by Löwdin's method, and our own script averages over energy, so counts and shares are approximate.", "A shell's centre is the mean energy of the middle 80% of its filled states, over all its element's atoms, and its marks are the means around their 10% and 90% points. Its count includes its share of the bonds, so a formally empty shell has one too.", "Energies are from the Fermi level, and states are counted down to −17 eV. A shell may have gaps between its marks, so its centre is a mean and needn't be a level. Weight in a distant band can pull a mark far out, and the centre too.", "Densities of states are of both spins, and are converged to about 5%, except beside narrow peaks and in dips. Those at the Fermi level are averaged over about 0.1 eV, so beside a steep edge they take in its tail.", "The rest of the states lies in shells that aren't named, such as most elements' outer s, or in no orbital, as between the atoms. Most metals' empty p shells aren't projected on, so their neighbours' counts and shares take in part of that weight.", "The d shell of Y is wide enough to take in part of the neighbours' states, so its weight in the filled states and at the Fermi level can be too high.", "These states are calculated without spin–orbit coupling, which would split Bi 6p."], "structure": {"cell": {"a": 7.621, "b": 13.21, "c": 7.627, "beta": 109.47}, "sites": [["Y", "2a", 0, 0, 0], ["Y", "4g", 0, 0.3296, 0], ["Y", "4h", 0, 0.1654, 0.5], ["Zr", "2d", 0, 0.5, 0.5], ["Bi", "4i", 0.2582, 0, 0.7478], ["Bi", "8j", 0.2436, 0.3372, 0.7439]], "relaxed_in": "r²SCAN+rVV10", "starting_structure": "a calculated one from the Alexandria database"}, "values": {"filled_shells": {"Y 4d": {"electrons_per_atom": 2.0, "centre_eV": null, "lower_mark_eV": null, "upper_mark_eV": -1.1}, "Zr 4d": {"electrons_per_atom": 2.8, "centre_eV": -2.59, "lower_mark_eV": null, "upper_mark_eV": -0.8}, "Bi 6s": {"electrons_per_atom": 1.6, "centre_eV": -11.26, "lower_mark_eV": -11.7, "upper_mark_eV": -10.7}, "Bi 6p": {"electrons_per_atom": 3.8, "centre_eV": -2.77, "lower_mark_eV": -4.2, "upper_mark_eV": -1.5}}, "states_at_the_fermi_level_per_eV_per_atom": 0.26, "mean_states_per_eV_per_atom_in_ranges_from_the_fermi_level": {"−1.5 to 0 eV": 0.22, "−0.3 to 0 eV": 0.2, "0 to 0.3 eV": 0.36, "0 to 1.5 eV": 0.66}, "shares_at_the_fermi_level_percent": {"Y 4d": 48, "Zr 4d": 31, "Bi 6p": 17, "the rest": 4}, "states_at_the_fermi_level_per_eV_per_atom_of_its_element": {"Y 4d": 0.3, "Zr 4d": 0.94, "Bi 6s": 0.002, "Bi 6p": 0.086}}, "ground_state": {"method": "r²SCAN+rVV10", "program": "our DFT code", "energy_above_hull_meV_per_atom": 35, "magnetic_order": "none"}, "notes_on_the_results": {"notes": ["Part of Y 4d lies far down, among the s bands, which pull its lower mark down to −8.4 eV, and can pull its centre too, which comes out at −2.74 eV, so neither is given as a value.", "Part of Zr 4d lies far down, among the s bands, which pull its lower mark down to −6.1 eV, so that isn't given as a value.", "Within 1.5 eV of the Fermi level the density of states, per eV and atom and averaged over about 0.1 eV, is highest (1.13) at the upper end of that range. Within 1.5 eV of the Fermi level it is lowest (0.11) at −0.75 eV."]}, "run_times": {"this_property": ["Our DFT code, r²SCAN+rVV10 single point with density of states (12 atoms, 180 k-points, 1,089-point k-mesh for the density of states): 2.0 min on 16 vCPUs (Intel Xeon)."]}}